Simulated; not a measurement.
{"formula": "LaFe4Sb12", "space_group": "Im-3", "property": "a calculation that gave no result", "of": {"calculation": "a swap", "settings": {"elements": "metals"}}, "method": {"name": "a swap, for the crystal as relaxed in r²SCAN", "program": "dft"}, "notes": ["The remaining notes are on the crystal's structure and ground state.", "r²SCAN puts the magnetic metals Cr, Fe and Co too low in energy beside many of their compounds, so one that has been made can seem unstable, most of all where that element is among its competing phases.", "r²SCAN can give a metal moments that are too large, or that the real one lacks, and can choose the wrong order."], "caution": "Some of these results are doubtful; see the notes after them.", "structure": {"cell": {"a": 9.173}, "sites": [["La", "2a", 0, 0, 0], ["Fe", "8c", 0.25, 0.25, 0.25], ["Sb", "24g", 0, 0.1614, 0.3364]], "relaxed_in": "r²SCAN", "starting_structure": "a calculated one from the Materials Project"}, "ground_state": {"method": "r²SCAN", "program": "dft", "energy_above_hull_meV_per_atom": 46, "magnetic_order": "antiferromagnetic"}, "notes_on_the_results": {"notes": ["Those differ slightly, which adds to the error of any difference between the runs, and can by itself fail a check.", "The calculation didn't finish."]}, "run_times": {"this_calculation": ["The learned potential PET-OMat, relaxations of a supercell with an antisite pair, 2 runs (68 atoms): 37 s (3 defect positions) and 59 s (2 defect positions) on 16 vCPUs (AMD EPYC).", "r²SCAN relaxation in a fixed cell, 2 runs (68 atoms, 16 k-points, spin-polarised): 14 min (5 steps) and 47 min (17 steps) on 16 vCPUs (Intel Xeon).", "r²SCAN relaxation in a fixed cell, with its SCF unconverged, 5 runs (68 atoms, 16 k-points, spin-polarised): 75 min to 3.9 h each on 16 vCPUs (Intel Xeon), summing to 13 h.", "r²SCAN relaxation in a fixed cell (68 atoms, 16 k-points, spin-polarised, 10 steps): 9.3 h on 32 vCPUs (Intel Xeon).", "r²SCAN single point, 3 runs (spin-polarised): from 31 s (34 atoms, 32 k-points) to 11 min (68 atoms, 16 k-points) on 16 vCPUs (Intel Xeon), summing to 13 min.", "r²SCAN single point (68 atoms, 5×5×5 k-mesh, spin-polarised): 31 min on 32 vCPUs (Intel Xeon).", "r²SCAN relaxation in a fixed cell, out of memory, 2 runs (68 atoms, 16 k-points, spin-polarised): 4 s each on 32 vCPUs (Intel Xeon).", "Together these used 542 vCPU-hours."]}}